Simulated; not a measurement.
{"series": "Core levels of the products of the adsorption of oxidants on Ru(0001), with a quarter layer of O in hcp hollows (2×2)", "what_changes": "the oxidant", "about": "These values are gathered from the members' own records, and the series may have further members that aren't given here. A pair of members is compared in the methods that have both. The methods disagree on it if two put it in opposite orders, each by more than any stated margin, and it's otherwise too close to tell if one is within that margin. Signs are counted likewise. A percentage is null where the mean size is within the margin. Agreement between methods doesn't show that they're right.", "quantities": [{"quantity": "O 1s binding energy from the Fermi level, in eV", "methods_and_checks": ["Plane-wave PAW DFT in VASP 6.6.1, as the difference of total energies with and without a core hole, corrected on a surface for the hole's periodic images. Each functional takes the same structure, which r²SCAN+rVV10 in our DFT code relaxed, mostly from a learned potential's proposal. Each element's binding energies are tied to one measured line, so the functionals' agreement on their size shows little, and it's their changes between members that test them. The runs have a frozen core, and on our test molecules r²SCAN's 2p shifts of Al, Si, P and S were on average 6 to 7% larger than all-electron PySCF's, by up to 0.6 eV, and some metals' were off by as large a share or more. A small shift whose initial- and final-state parts nearly cancel can be off by a larger one. A member with unlike atoms of an element gives the sort that its note names. Unless the quantity names an element, that atom can be of another element from one member to the next, as the one that binds comes first. Outside metals each face has its own zero, its vacuum level, so a change of binding energy between faces includes that of their potentials, and spectra wouldn't show it as it stands. Members can differ in their site and coverage, and their own records have the known errors."], "members": [{"member": "O2", "note": "1s of O, bonded to 3 Ru of the surface", "r²SCAN": 529.86, "RPBE": 530.02, "PBEsol": 530.25}, {"member": "O3", "note": "1s of O, bonded to 3 Ru of the surface", "r²SCAN": 530.0, "RPBE": 530.13, "PBEsol": 530.36}, {"member": "N2O", "note": "1s of O, bonded to 3 Ru of the surface", "r²SCAN": 529.94, "RPBE": 530.07, "PBEsol": 530.29}], "agreement": {"margin": 0.1, "all methods": {"on_each_member's_sign": {"agree": 3, "disagree": 0}, "on_each_pair's_order": {"agree": 1, "disagree": 0, "too_close_to_tell": 2}}, "RPBE against r²SCAN": {"on_each_member's_sign": {"agree": 3, "disagree": 0}, "on_each_pair's_order": {"agree": 1, "disagree": 0, "too_close_to_tell": 2}, "mean_difference": 0.14, "mean_absolute_difference_as_percent_of_the_mean_size": 0.0, "mean_absolute_difference_in_changes_between_members_as_percent_of_their_mean_size": null}, "PBEsol against r²SCAN": {"on_each_member's_sign": {"agree": 3, "disagree": 0}, "on_each_pair's_order": {"agree": 1, "disagree": 0, "too_close_to_tell": 2}, "mean_difference": 0.367, "mean_absolute_difference_as_percent_of_the_mean_size": 0.1, "mean_absolute_difference_in_changes_between_members_as_percent_of_their_mean_size": null}}}, {"quantity": "shift from the substrate's own line, of a surface atom that the species has changed, in eV", "methods_and_checks": ["Plane-wave PAW DFT in VASP 6.6.1, as the difference of total energies with and without a core hole, corrected on a surface for the hole's periodic images. Each functional takes the same structure, which r²SCAN+rVV10 in our DFT code relaxed, mostly from a learned potential's proposal. Each element's binding energies are tied to one measured line, so the functionals' agreement on their size shows little, and it's their changes between members that test them. The runs have a frozen core, and on our test molecules r²SCAN's 2p shifts of Al, Si, P and S were on average 6 to 7% larger than all-electron PySCF's, by up to 0.6 eV, and some metals' were off by as large a share or more. A small shift whose initial- and final-state parts nearly cancel can be off by a larger one. A member with unlike atoms of an element gives the sort that its note names. Unless the quantity names an element, that atom can be of another element from one member to the next, as the one that binds comes first. Outside metals each face has its own zero, its vacuum level, so a change of binding energy between faces includes that of their potentials, and spectra wouldn't show it as it stands. Members can differ in their site and coverage, and their own records have the known errors."], "members": [{"member": "O2", "note": "3d5/2 of surface Ru bonded to O and 9 Ru, and to O of the species", "r²SCAN": 0.35, "RPBE": 0.32, "PBEsol": 0.33}, {"member": "O3", "note": "3d5/2 of surface Ru bonded to 9 Ru, and to O of the species", "r²SCAN": -0.14, "RPBE": -0.13, "PBEsol": -0.12}, {"member": "N2O", "note": "3d5/2 of surface Ru bonded to 9 Ru, and to O of the species", "r²SCAN": -0.12, "RPBE": -0.12, "PBEsol": -0.11}], "agreement": {"margin": 0.1, "all methods": {"on_each_member's_sign": {"agree": 3, "disagree": 0}, "on_each_pair's_order": {"agree": 2, "disagree": 0, "too_close_to_tell": 1}}, "RPBE against r²SCAN": {"on_each_member's_sign": {"agree": 3, "disagree": 0}, "on_each_pair's_order": {"agree": 2, "disagree": 0, "too_close_to_tell": 1}, "mean_difference": -0.00667, "mean_absolute_difference_as_percent_of_the_mean_size": 6.6, "mean_absolute_difference_in_changes_between_members_as_percent_of_their_mean_size": 8.2}, "PBEsol against r²SCAN": {"on_each_member's_sign": {"agree": 3, "disagree": 0}, "on_each_pair's_order": {"agree": 2, "disagree": 0, "too_close_to_tell": 1}, "mean_difference": 0.00333, "mean_absolute_difference_as_percent_of_the_mean_size": 8.2, "mean_absolute_difference_in_changes_between_members_as_percent_of_their_mean_size": 8.2}}}, {"quantity": "shift of the named atom's line from the free molecule's, in eV", "methods_and_checks": ["Plane-wave PAW DFT in VASP 6.6.1, as the difference of total energies with and without a core hole, corrected on a surface for the hole's periodic images. Each functional takes the same structure, which r²SCAN+rVV10 in our DFT code relaxed, mostly from a learned potential's proposal. Each element's binding energies are tied to one measured line, so the functionals' agreement on their size shows little, and it's their changes between members that test them. The runs have a frozen core, and on our test molecules r²SCAN's 2p shifts of Al, Si, P and S were on average 6 to 7% larger than all-electron PySCF's, by up to 0.6 eV, and some metals' were off by as large a share or more. A small shift whose initial- and final-state parts nearly cancel can be off by a larger one. A member with unlike atoms of an element gives the sort that its note names. Unless the quantity names an element, that atom can be of another element from one member to the next, as the one that binds comes first. Outside metals each face has its own zero, its vacuum level, so a change of binding energy between faces includes that of their potentials, and spectra wouldn't show it as it stands. Members can differ in their site and coverage, and their own records have the known errors."], "members": [{"member": "O3", "note": "1s of O, bonded to 3 Ru of the surface; counted from free O3's O bonded to O", "r²SCAN": -6.54, "RPBE": -6.42, "PBEsol": -6.11}, {"member": "N2O", "note": "1s of O, bonded to 3 Ru of the surface; counted from free N2O's O bonded to N", "r²SCAN": -6.66, "RPBE": -6.55, "PBEsol": -6.22}], "agreement": {"margin": 0.1, "all methods": {"on_each_member's_sign": {"agree": 2, "disagree": 0}, "on_each_pair's_order": {"agree": 1, "disagree": 0}}, "RPBE against r²SCAN": {"on_each_member's_sign": {"agree": 2, "disagree": 0}, "on_each_pair's_order": {"agree": 1, "disagree": 0}, "mean_difference": 0.115, "mean_absolute_difference_as_percent_of_the_mean_size": 1.7, "mean_absolute_difference_in_changes_between_members_as_percent_of_their_mean_size": 8.3}, "PBEsol against r²SCAN": {"on_each_member's_sign": {"agree": 2, "disagree": 0}, "on_each_pair's_order": {"agree": 1, "disagree": 0}, "mean_difference": 0.435, "mean_absolute_difference_as_percent_of_the_mean_size": 6.6, "mean_absolute_difference_in_changes_between_members_as_percent_of_their_mean_size": 8.3}}}]}